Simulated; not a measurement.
{"formula": "Rb2SnH4", "space_group": "P2_1/m", "property": "spin–orbit splittings at the band edges", "method": {"name": "r²SCAN with spin–orbit coupling", "program": "dft", "known_error": "In our tests on 11 semiconductors with no atom heavier than tellurium, r²SCAN's split-off energies were typically 5% under the measured ones (in Carrier and Wei, arXiv:cond-mat/0403409), while its gaps are usually too narrow, and its spin splittings have had only one test against measurement (Sakano et al., arXiv:1205.3005)."}, "notes": ["The bands, and so the gap, were made self-consistent with spin–orbit coupling, with no atom moved.", "The crystal has an inversion, which with time reversal keeps every level twofold, so no band's spins are split.", "Coordinates of k are in the reciprocal axes of the conventional cell.", "The remaining notes are on the crystal's structure and ground state.", "The gap in r²SCAN is typically 20 to 30% too narrow, by our tests."], "structure": {"cell": {"a": 5.026, "b": 5.993, "c": 10.777, "beta": 101.67}, "sites": [["Rb", "2e", 0.081, 0.25, 0.1653], ["Rb", "2e", 0.7677, 0.25, 0.5501], ["Sn", "2e", 0.4283, 0.25, 0.8753], ["H", "2e", 0.2132, 0.25, 0.424], ["H", "2e", 0.7833, 0.25, 0.8661], ["H", "4f", 0.3588, 0.0352, 0.7561]], "relaxed_in": "r²SCAN", "starting_structure": "a calculated one from the Alexandria database"}, "values": {"r²SCAN_gap_without_the_coupling_eV": 2.38, "r²SCAN_gap_with_the_coupling_eV": 2.36, "valence_top_at": "zone-boundary point k = (0, 0, 0.5)", "conduction_bottom_at": "zone-boundary point k = (0, 0, 0.5)", "valence_spin_splitting_meV": 0, "valence_spin_splitting_coefficient_α_eV_Å": 0, "conduction_spin_splitting_meV": 0, "conduction_spin_splitting_coefficient_α_eV_Å": 0}, "ground_state": {"method": "r²SCAN", "program": "dft", "energy_above_hull_meV_per_atom": 30, "magnetic_order": "none"}, "notes_on_the_results": {"notes": ["Without the coupling, neither edge is a threefold level that lies clear of the other bands, so no split-off energy is given."]}, "run_times": {"this_property": ["r²SCAN+SOC single point with band energies (14 atoms, 30 k-points, with a search for the band edges over many further k-points): 10 s on 16 vCPUs (Intel Xeon)."]}}